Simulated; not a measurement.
{"formula": "YSc2As", "space_group": "Cmcm", "property": "a calculation that gave no result", "of": {"calculation": "magnetocrystalline anisotropy", "settings": {"functional": "r2SCAN", "self-consistent": false}}, "method": {"name": "magnetocrystalline anisotropy, for the crystal as relaxed in r²SCAN", "program": "dft"}, "notes": ["The remaining notes are on the crystal's structure and ground state.", "r²SCAN can give a metal moments that are too large, or that the real one lacks, and can choose the wrong order."], "structure": {"cell": {"a": 3.903, "b": 11.247, "c": 8.53}, "sites": [["Y", "4c", 0, 0.0592, 0.25], ["Sc", "8f", 0, 0.3577, 0.0533], ["As", "4c", 0, 0.7608, 0.25]], "relaxed_in": "r²SCAN", "starting_structure": "a calculated one from the Alexandria database"}, "ground_state": {"method": "r²SCAN", "program": "dft", "energy_above_hull_meV_per_atom": 53, "magnetic_order": "antiferromagnetic"}, "notes_on_the_results": {"notes": ["The anisotropy is not settled, since the spins' response to spin–orbit coupling could not be solved."]}, "run_times": {"this_calculation": ["r²SCAN single point with force-theorem magnetic anisotropy, stopped by an error, 2 runs (16 atoms, 180 k-points, spin-polarised): 3.1 to 6.3 min each on 16 vCPUs (AMD EPYC)."]}}